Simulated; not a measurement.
{"reaction": "Hf(SiH3)(OMe)3 → Hf(SiH3)(OMe)2 + OMe", "what": "Loss of OMe from trimethoxo(silyl)hafnium as a radical, in the gas", "ligands": {"SiH3": "silyl", "OMe": "methoxo"}, "about": "Each species is calculated as one uncharged molecule in vacuum, in its lowest form found, whatever its form in a real solid, liquid or vapour. Molecules are chosen to fill series, and some have never been made.", "series": ["Loss of OMe from M(SiH3)(OMe)3 as a radical, in the gas", "Loss of X from Hf(SiH3)X3 as a radical, in the gas", "Loss of OMe from Hf(OMe)3Z as a radical, in the gas"], "method": {"program": "The DFT code, in Gaussian basis sets, with all electrons and scalar relativity (X2C).", "structures": "Shapes, conformers and spins were searched with the learned potential OrbMol-v2. The lowest few of each spin were then relaxed in PBE0-D3(BJ), which also gave the harmonic vibrations. That used x2c-TZVPPall on C and H, and the energies' basis on other atoms.", "energies": "Single points on those structures, each with a search for lower electronic states, in x2c-TZVPPall (quadruple zeta from K on) with added diffuse functions, and with no counterpoise correction. Open shells are unrestricted, and so is a singlet where that lowers it. Each species has the spin that is lowest in ωB97M-V, which is the main method. ωB97M(2) is a double hybrid. Its second-order term can fail badly for a partly filled d shell, above all in the first row.", "CCSD(T)": "On restricted Hartree–Fock orbitals, in x2c-TZVPPall, plus MP2's change on going to x2c-QZVPPall with added diffuse functions. Hf to Hg instead have cc-pwCVTZ-PP and cc-pwCVQZ-PP, with core potentials. The valence is correlated, with any shells just under it, and the rest is frozen. It isn't extrapolated to a complete basis.", "thermal_terms": "An ideal gas at 1 bar, of rigid rotors with PBE0-D3(BJ)'s unscaled harmonic vibrations. The entropy of modes under about 100 cm⁻¹ is damped by Grimme's formula. Only one conformer counts, so entropies and free energies of floppy molecules are rough. All the methods share these terms, and the spin–orbit shift.", "charges_and_bond_orders": "Intrinsic charges and spin populations come from the DFT code's own form of intrinsic atomic orbitals, and bond orders are Wiberg–Mayer indices in similar orbitals.", "spin_orbit_coupling": "Its shift is that of self-consistent two-component PBE0, in a triple-zeta basis with spin–orbit core potentials on heavy atoms. A light degenerate radical has its first-order lowering instead, and a free F, Cl or Br atom has its hydride's shift plus that lowering (an atom's from the DFT code's built-in PBE atom)."}, "check_against_measurements": "This reaction counts as unchecked, as the check had too few cases like it. On 30 measured transition metals' bond enthalpies (nearly all to F, Cl or methyl, and none of them to Zr or Hf), ωB97M-V is off by a mean of 18 kJ/mol (4.8%), and passes the marks that were set beforehand.", "check_of_the_search": "Of 139 random reactions that were searched again, with 2.5 times the effort and other random starts, 0 of 263 species and 2 of 32 saddles came out over 4 kJ/mol lower. The largest fall in a barrier was 41 kJ/mol (13%). The reaction enthalpies moved by a mean of 0.1 kJ/mol (0.04%). That leaves out 1 whose repeat hadn't ended.", "products_less_reactants": {"enthalpy_at_298_K_kJ_per_mol": {"ωB97M-V": 516.6, "PBE0-D3(BJ)": 499.6, "r²SCAN-D4": 497.8, "ωB97M(2)": 525.6, "CCSD(T)": 534.1}, "agreement": "The 5 values agree on its sign. They span 36 kJ/mol, or 7% of ωB97M-V's.", "its_parts_kJ_per_mol": {"ωB97M-V electronic energy": 532.0, "spin–orbit shift": -1.7, "PBE0-D3(BJ) zero-point energy": -15.1, "heating to 298 K": 1.3}, "PBE0-D3(BJ)_entropy_at_298_K_J_per_mol_K": 181, "ωB97M-V_Gibbs_energy_at_1_bar_kJ_per_mol": {"298 K": 463, "500 K": 423, "700 K": 384}, "D3(BJ)_dispersion's_part_of_PBE0's_value_kJ_per_mol": 8.0}, "the_broken_bond_in_PBE0-D3(BJ)": {"ligand": "OMe", "distances_Å": {"Hf–O": 1.901}, "bond_order": 1.04, "relaxed_force_constant_N_per_m": 425, "ligand's_intrinsic_charge_e": -0.34, "ligand's_Bader_charge_e": -0.65, "electronic_energy_to_part_the_unrelaxed_fragments_kJ_per_mol": 535, "their_relaxation_afterwards_kJ_per_mol": {"the rest": -16, "the ligand": -4}}, "ceilings_on_the_rate": {"method": "A rough ceiling, as no path was searched: the equilibrium constant, times the rate at which the two products would rejoin if every collision of hard spheres 5 Å across did so, and at most kT/h. A barrier to rejoining, a change of spin or the need to line up makes the real rate lower, perhaps by powers of ten. It's the forward rate alone, in the high-pressure limit, so a small molecule at a reactor's pressure can be far slower, and a surface far faster. The rates aren't checked against measurements, and an error of 10 kJ/mol changes one 8-fold at 300 °C. The methods share their entropies, whose error can be tenfold too, and isn't in the spread.", "200 °C": {"log10_of_the_rate_per_s": {"ωB97M-V": -37.5, "PBE0-D3(BJ)": -35.6, "r²SCAN-D4": -35.4, "ωB97M(2)": -38.5, "CCSD(T)": -39.4}, "spread_across_methods_in_powers_of_ten": 4.0, "in_ωB97M-V": {"set_by": "the products' parting", "ΔH_kJ_per_mol": 515, "log10_of_the_prefactor_of_exp(−ΔH/RT)_per_s": 19.4}}, "300 °C": {"log10_of_the_rate_per_s": {"ωB97M-V": -27.5, "PBE0-D3(BJ)": -25.9, "r²SCAN-D4": -25.8, "ωB97M(2)": -28.3, "CCSD(T)": -29.1}, "spread_across_methods_in_powers_of_ten": 3.3, "in_ωB97M-V": {"set_by": "the products' parting", "ΔH_kJ_per_mol": 514, "log10_of_the_prefactor_of_exp(−ΔH/RT)_per_s": 19.4}}, "400 °C": {"log10_of_the_rate_per_s": {"ωB97M-V": -20.4, "PBE0-D3(BJ)": -19.1, "r²SCAN-D4": -19.0, "ωB97M(2)": -21.1, "CCSD(T)": -21.8}, "spread_across_methods_in_powers_of_ten": 2.8, "in_ωB97M-V": {"set_by": "the products' parting", "ΔH_kJ_per_mol": 513, "log10_of_the_prefactor_of_exp(−ΔH/RT)_per_s": 19.4}}}, "species": [{"species": "Hf(SiH3)(OMe)3", "name": "trimethoxo(silyl)hafnium", "formula": "C3H12HfO3Si", "spin": "singlet", "starts_relaxed": {"by the learned potential": 32, "by DFT, until clearly higher": 1}, "in_PBE0-D3(BJ)": {"bonds_to_the_centre": [{"ligand": "SiH3", "count": 1, "distances_Å": {"Hf–Si": 2.744}, "bond_order": 0.84, "relaxed_force_constant_N_per_m": 109, "ligand's_intrinsic_charge_e": -0.38}, {"ligand": "OMe", "count": 3, "distances_Å": {"Hf–O": 1.9}, "bond_order": 1.04, "relaxed_force_constant_N_per_m": 425, "ligand's_intrinsic_charge_e": -0.34}], "angles_degrees": {"O–Hf–O": [114], "O–Hf–Si": [104, 105]}, "centre's_charge_e": {"intrinsic": 1.41, "Bader": 2.44}, "dipole_moment_D": 3.99, "highest_filled_level_eV": -6.67, "orbital_gap_eV": 6.2, "zero_point_energy_kJ_per_mol": 388.5, "entropy_at_298_K_J_per_mol_K": 532, "strongest_harmonic_infrared_bands_[cm⁻¹,km/mol]": [[853, 285], [1219, 1281], [2157, 346], [3017, 321], [3088, 178]], "atoms_Å": "Hf 0.000 0.000 0.000; Si -1.763 -0.436 2.056; H -1.388 0.276 3.318; H -3.158 0.014 1.750; H -1.889 -1.877 2.440; C -1.141 -1.689 -2.579; O -0.703 -1.000 -1.455; H -0.922 -1.124 -3.490; H -0.651 -2.665 -2.651; H -2.221 -1.849 -2.526; C 2.919 -1.082 1.056; O 1.661 -0.649 0.659; H 3.563 -0.232 1.300; H 3.397 -1.663 0.262; H 2.837 -1.716 1.943; C -0.024 3.240 -0.553; O -0.046 1.881 -0.266; H -0.332 3.423 -1.587; H -0.709 3.775 0.109; H 0.981 3.649 -0.413"}}, {"species": "Hf(SiH3)(OMe)2", "name": "dimethoxo(silyl)hafnium", "formula": "C2H9HfO2Si", "spin": "doublet", "⟨S²⟩_in_ωB97M-V": 0.751, "starts_relaxed": {"by the learned potential": 32, "by DFT, until clearly higher": 3}, "in_PBE0-D3(BJ)": {"bonds_to_the_centre": [{"ligand": "SiH3", "count": 1, "distances_Å": {"Hf–Si": 2.782}, "bond_order": 0.78, "relaxed_force_constant_N_per_m": 97, "ligand's_intrinsic_charge_e": -0.44}, {"ligand": "OMe", "count": 2, "distances_Å": {"Hf–O": 1.892}, "bond_order": 1.09, "relaxed_force_constant_N_per_m": 426, "ligand's_intrinsic_charge_e": -0.33}], "angles_degrees": {"O–Hf–O": [125], "O–Hf–Si": [117, 118]}, "centre's_charge_e": {"intrinsic": 1.09, "Bader": 1.86}, "centre's_intrinsic_spin_population": 1.01, "dipole_moment_D": 4.06, "highest_filled_level_eV": -4.82, "orbital_gap_eV": 3.25, "zero_point_energy_kJ_per_mol": 277.9, "entropy_at_298_K_J_per_mol_K": 480, "strongest_harmonic_infrared_bands_[cm⁻¹,km/mol]": [[846, 262], [1210, 635], [1244, 260], [2156, 198], [3024, 191]], "atoms_Å": "Hf 0.000 0.000 0.000; Si -2.507 1.011 -0.656; H -3.332 0.089 -1.499; H -2.438 2.292 -1.431; H -3.359 1.322 0.535; C 1.390 -2.352 -1.807; O 0.726 -1.337 -1.125; H 0.885 -3.309 -1.646; H 2.423 -2.441 -1.462; H 1.399 -2.142 -2.880; C 1.414 0.787 2.848; O 0.741 0.540 1.655; H 2.381 0.275 2.862; H 0.822 0.435 3.696; H 1.587 1.859 2.967"}}, {"species": "OMe", "name": "methoxyl radical", "formula": "CH3O", "smiles": "C[O]", "spin": "doublet", "⟨S²⟩_in_ωB97M-V": 0.754}], "run_times": ["search over shapes, conformers and spins, with the learned potential OrbMol-v2, 3 runs (5 to 20 atoms): 16 to 105 s each on 4 vCPUs (AMD EPYC).", "PBE0-D3(BJ) relaxations and vibrations, in the DFT code, 2 runs (15 to 20 atoms): 372 to 885 s each on 8 vCPUs (AMD EPYC).", "single points in four functionals, with PBE0's charges and bond orders, in the DFT code, 2 runs (15 to 20 atoms): 175 to 247 s each on 8 vCPUs (AMD EPYC).", "PBE0-D3(BJ) relaxations and vibrations, in the DFT code (5 atoms): 26 s on 4 vCPUs (AMD EPYC).", "single points in four functionals, with PBE0's charges and bond orders, in the DFT code (5 atoms): 17 s on 4 vCPUs (AMD EPYC).", "PBE0 single points without and with spin–orbit coupling, in the DFT code (20 atoms): 28 s on 8 vCPUs (AMD EPYC).", "CCSD(T) in a triple-zeta basis, and MP2 in a quadruple-zeta one, in the DFT code, 2 runs (15 to 20 atoms): 540 to 1,005 s each on 32 vCPUs (AMD EPYC).", "PBE0 single points without and with spin–orbit coupling, in the DFT code, 2 runs (5 to 15 atoms): 7 to 142 s each on 4 vCPUs (AMD EPYC).", "CCSD(T) in a triple-zeta basis, and MP2 in a quadruple-zeta one, in the DFT code, in which at least one calculation stopped for want of memory (15 atoms): 215 s on 16 vCPUs (AMD EPYC).", "CCSD(T) in a triple-zeta basis, and MP2 in a quadruple-zeta one, in the DFT code (5 atoms): 16 s on 4 vCPUs (AMD EPYC).", "PBE0-D3(BJ) single points of the two unrelaxed fragments, in the DFT code (15 atoms): 24 s on 8 vCPUs (AMD EPYC)."]}